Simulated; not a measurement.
{"material": "monolayer SnS on As(0001)", "family": "contacts to monolayer semiconductors", "design": {"channel": "SnS", "contact": "As", "face": null}, "system": "monolayer SnS on As(0001)", "channel": "SnS", "contact": "As", "contact_structure": "arsenic type", "contact_face": "(0001)", "method": "One unstrained sheet on a slab of the contact, relaxed in r²SCAN+rVV10 by our DFT code, with 0.1 eV of Gaussian smearing, from a structure that the learned potential PET-MAD had chosen and relaxed. The free sheet's HSE06 band edges, with spin–orbit shifts from r²SCAN in VASP, are placed by the electrostatic potential at the sheet's innermost atoms. The values are the cells' weighted mean.", "check_against_measurements": {"summary": "Against published spectra of 18 monolayers on clean conductors (such as those of Bruix et al.), hole barriers were 0.20 eV off (root mean square, and 0.64 at worst), and the change from one channel to another 0.13 eV off, while three monolayer transistors' electron barriers (Xing et al. and Liu et al.) were 0.16 to 0.63 eV under the calculated ones. The change from one contact to another is much less sure: in those spectra it was 0.23 eV off, no better than predicting no change (0.20), and in devices, mostly of thicker flakes that were calculated as one sheet, it was 0.34 eV off against 0.42, a gain that rests on one laboratory's series, with only 5 of 14 large calculated changes measured at half their size or more. One more measured contact gave no result, as its relaxation didn't settle. A later comparison, with one spectrum each of MoSSe, WSSe, PtTe₂, phosphorene, arsenene and PbI₂ (such as that of Sakano et al.), was worse: their hole barriers were 0.38 eV off (0.73 for phosphorene), and a change of channel 0.41 eV, against 0.73 for predicting none. Beyond those, only the dichalcogenides of Mo and W, PtSe₂, InSe and GaSe were compared. The other properties, the metallic compounds and most of the other contacts weren't.", "properties": {"electron barrier": {"bar": "missed, with an error of 0.23 eV in a change of contact in spectra, against 0.20 for predicting no change, though it met the bar in devices and, over all the spectra, for a change of channel", "least_change_taken_as_resolved": "0.45 eV"}, "hole barrier": {"bar": "missed, with an error of 0.23 eV in a change of contact in spectra, against 0.20 for predicting no change, though it met the bar in devices and, over all the spectra, for a change of channel", "least_change_taken_as_resolved": "0.45 eV"}}, "failed": {"a barrier's change between two contacts, against spectra": "an error in a change of 0.23 eV, against a bar of 0.40 and 0.20 for predicting no change, though it beat that against devices"}}, "limits": "This is an ideal, clean and static contact to an undoped sheet, unlike a metal that is evaporated straight onto one. The free sheet's edges are moved rigidly, which leaves out the contact's screening of the gap and the mixing of their states. Barriers read from transistors can be far lower. Only pure Fe, Co and Ni have spin, and no charge density wave is looked for. The sheet can shift one thin slab's work function by up to about 0.3 eV.", "definitions": "The electron barrier is the sheet's conduction edge less the Fermi level, and the hole barrier the Fermi level less its valence edge. The spacing is between the two facing planes of atoms. The work of separation parts the two without letting either relax.", "free_sheet": {"structure": "puckered", "lattice_A": [3.959, 4.351], "ionisation_energy_eV": 5.134, "electron_affinity_eV": 2.996}, "values": {"electron_barrier_eV": 1.19, "hole_barrier_eV": 0.948, "work_function_of_slab_underside_eV": 4.352, "vacuum_level_change_on_adding_sheet_eV": -0.107, "rigid_work_of_separation_J_per_m2": 0.337, "spacing_between_outer_planes_A": 3.175}, "cells": [{"contact_thickness": "6 planes", "contact_strains": [-0.0194, -0.043], "area_A2": 137.8, "weight": 0.5, "values": {"electron_barrier_eV": 1.269, "hole_barrier_eV": 0.869, "work_function_of_slab_underside_eV": 4.446, "vacuum_level_change_on_adding_sheet_eV": -0.119, "rigid_work_of_separation_J_per_m2": 0.337, "spacing_between_outer_planes_A": 3.152}, "largest_force_eV_per_A": 0.04, "structure_from_learned_potential": {"cell_A": [[3.959, 8.701, 0.0], [-11.878, 8.701, 0.0], [0.0, 0.0, 30.728]], "symbols": ["Sn", "Sn", "S", "S", "Sn", "Sn", "S", "S", "Sn", "Sn", "S", "S", "Sn", "Sn", "S", "S", "Sn", "Sn", "S", "S", "Sn", "Sn", "S", "S", "Sn", "Sn", "S", "S", "Sn", "Sn", "S", "S", "As", "As", "As", "As", "As", "As", "As", "As", "As", "As", "As", "As", "As", "As", "As", "As", "As", "As", "As", "As", "As", "As", "As", "As", "As", "As", "As", "As", "As", "As", "As", "As", "As", "As", "As", "As", "As", "As", "As", "As", "As", "As", "As", "As", "As", "As", "As", "As", "As", "As", "As", "As", "As", "As", "As", "As", "As", "As", "As", "As", "As", "As", "As", "As", "As", "As", "As", "As", "As", "As", "As", "As"], "positions_A": [[-16.855, 21.521, 20.676], [-14.9, 23.728, 23.592], [-16.863, 21.944, 23.229], [-14.849, 24.107, 21.03], [-16.88, 25.821, 20.679], [-14.898, 28.068, 23.585], [-16.862, 26.276, 23.223], [-14.886, 28.456, 21.028], [-12.87, 17.154, 20.779], [-10.927, 19.34, 23.728], [-12.911, 17.6, 23.318], [-10.917, 19.735, 21.189], [-12.853, 21.531, 20.788], [-10.926, 23.723, 23.674], [-12.905, 21.959, 23.328], [-10.91, 24.128, 21.121], [-12.872, 25.907, 20.748], [-10.934, 28.086, 23.62], [-12.906, 26.31, 23.298], [-10.897, 28.481, 21.056], [-8.993, 12.791, 20.749], [-6.97, 14.993, 23.598], [-8.95, 13.216, 23.297], [-7.01, 15.388, 21.043], [-8.997, 17.166, 20.782], [-6.966, 19.32, 23.636], [-8.953, 17.565, 23.335], [-7.011, 19.709, 21.085], [-8.962, 21.506, 20.776], [-6.97, 23.671, 23.704], [-8.954, 21.932, 23.325], [-6.982, 24.057, 21.162], [0.65, 7.202, 17.462], [0.327, 3.566, 17.429], [0.019, -0.056, 17.398], [-2.339, 9.352, 17.464], [-2.652, 5.73, 17.466], [-2.973, 2.123, 17.468], [-5.303, 11.533, 17.402], [-5.638, 7.905, 17.405], [-5.982, 4.286, 17.432], [-8.234, 13.743, 17.389], [-8.594, 10.121, 17.401], [-8.938, 6.478, 17.409], [-7.036, 15.437, 16.021], [-7.379, 11.804, 16.037], [-7.723, 8.175, 16.061], [1.852, 8.904, 16.104], [1.523, 5.288, 16.089], [-10.675, 10.367, 16.047], [-1.111, 11.054, 16.119], [-1.442, 7.443, 16.114], [-1.775, 3.823, 16.099], [-4.093, 13.246, 16.067], [-4.401, 9.604, 16.075], [-4.732, 5.97, 16.094], [2.75, 7.009, 12.966], [-9.458, 12.085, 12.966], [-9.788, 8.46, 12.966], [-0.22, 9.185, 12.966], [-0.55, 5.559, 12.966], [-0.88, 1.934, 12.966], [-3.19, 11.36, 12.966], [-3.519, 7.734, 12.966], [-3.849, 4.109, 12.966], [-6.159, 13.535, 12.966], [-6.489, 9.91, 12.966], [-6.819, 6.284, 12.966], [-8.908, 6.526, 11.622], [-5.279, 11.602, 11.622], [-5.609, 7.976, 11.622], [-11.878, 8.701, 11.622], [-8.249, 13.777, 11.622], [-8.578, 10.152, 11.622], [-2.97, 2.175, 11.622], [0.66, 7.251, 11.622], [0.33, 3.626, 11.622], [-5.939, 4.351, 11.622], [-2.31, 9.426, 11.622], [-2.64, 5.801, 11.622], [-7.039, 15.469, 8.348], [-7.369, 11.843, 8.348], [-7.699, 8.218, 8.348], [1.87, 8.943, 8.348], [1.54, 5.317, 8.348], [-10.668, 10.393, 8.348], [-1.1, 11.118, 8.348], [-1.43, 7.493, 8.348], [-1.76, 3.867, 8.348], [-4.069, 13.294, 8.348], [-4.399, 9.668, 8.348], [-4.729, 6.042, 8.348], [-6.819, 6.284, 7.0], [-3.19, 11.36, 7.0], [-3.519, 7.734, 7.0], [-9.788, 8.46, 7.0], [-6.159, 13.535, 7.0], [-6.489, 9.91, 7.0], [-0.88, 1.934, 7.0], [2.75, 7.009, 7.0], [-9.458, 12.085, 7.0], [-3.849, 4.109, 7.0], [-0.22, 9.185, 7.0], [-0.55, 5.559, 7.0]]}, "structure_after_dft": {"cell_A": [[3.959, 8.701, 0.0], [-11.878, 8.701, 0.0], [0.0, 0.0, 30.728]], "symbols": ["Sn", "Sn", "S", "S", "Sn", "Sn", "S", "S", "Sn", "Sn", "S", "S", "Sn", "Sn", "S", "S", "Sn", "Sn", "S", "S", "Sn", "Sn", "S", "S", "Sn", "Sn", "S", "S", "Sn", "Sn", "S", "S", "As", "As", "As", "As", "As", "As", "As", "As", "As", "As", "As", "As", "As", "As", "As", "As", "As", "As", "As", "As", "As", "As", "As", "As", "As", "As", "As", "As", "As", "As", "As", "As", "As", "As", "As", "As", "As", "As", "As", "As", "As", "As", "As", "As", "As", "As", "As", "As", "As", "As", "As", "As", "As", "As", "As", "As", "As", "As", "As", "As", "As", "As", "As", "As", "As", "As", "As", "As", "As", "As", "As", "As"], "positions_A": [[-16.852, 21.529, 20.428], [-14.887, 23.733, 23.374], [-16.853, 21.955, 22.983], [-14.827, 24.121, 20.809], [-16.888, 25.805, 20.436], [-14.896, 28.057, 23.373], [-16.856, 26.274, 22.984], [-14.894, 28.475, 20.811], [-12.834, 17.163, 20.568], [-10.911, 19.311, 23.59], [-12.906, 17.621, 23.105], [-10.905, 19.749, 21.06], [-12.809, 21.554, 20.57], [-10.902, 23.732, 23.49], [-12.885, 21.993, 23.106], [-10.885, 24.172, 20.935], [-12.857, 25.942, 20.523], [-10.913, 28.11, 23.399], [-12.887, 26.337, 23.076], [-10.863, 28.513, 20.829], [-9.021, 12.787, 20.532], [-6.971, 14.97, 23.381], [-8.947, 13.203, 23.089], [-7.032, 15.389, 20.82], [-9.032, 17.17, 20.583], [-6.965, 19.283, 23.447], [-8.954, 17.543, 23.146], [-7.026, 19.69, 20.899], [-8.967, 21.503, 20.581], [-6.966, 23.633, 23.557], [-8.959, 21.928, 23.131], [-6.984, 24.046, 21.025], [0.671, 7.134, 17.495], [0.349, 3.5, 17.403], [0.036, -0.12, 17.313], [-2.405, 9.298, 17.49], [-2.681, 5.663, 17.519], [-2.963, 2.059, 17.539], [-5.314, 11.472, 17.259], [-5.657, 7.854, 17.289], [-6.037, 4.25, 17.396], [-8.213, 13.69, 17.262], [-8.587, 10.076, 17.27], [-8.949, 6.418, 17.266], [-7.045, 15.401, 15.886], [-7.378, 11.759, 15.894], [-7.732, 8.124, 15.93], [1.822, 8.856, 16.122], [1.497, 5.244, 16.057], [-10.694, 10.324, 15.962], [-1.11, 10.976, 16.191], [-1.454, 7.374, 16.19], [-1.795, 3.758, 16.147], [-4.098, 13.18, 15.931], [-4.391, 9.525, 15.966], [-4.718, 5.877, 16.064], [2.75, 7.009, 13.002], [-9.458, 12.085, 13.002], [-9.788, 8.46, 13.002], [-0.22, 9.185, 13.002], [-0.55, 5.559, 13.002], [-0.88, 1.934, 13.002], [-3.19, 11.36, 13.002], [-3.519, 7.734, 13.002], [-3.849, 4.109, 13.002], [-6.159, 13.535, 13.002], [-6.489, 9.91, 13.002], [-6.819, 6.284, 13.002], [-8.908, 6.526, 11.658], [-5.279, 11.602, 11.658], [-5.609, 7.976, 11.658], [-11.878, 8.701, 11.658], [-8.249, 13.777, 11.658], [-8.578, 10.152, 11.658], [-2.97, 2.175, 11.658], [0.66, 7.251, 11.658], [0.33, 3.626, 11.658], [-5.939, 4.351, 11.658], [-2.31, 9.426, 11.658], [-2.64, 5.801, 11.658], [-7.039, 15.469, 8.645], [-7.369, 11.843, 8.645], [-7.699, 8.218, 8.645], [1.87, 8.943, 8.645], [1.54, 5.317, 8.645], [-10.668, 10.393, 8.645], [-1.1, 11.118, 8.645], [-1.43, 7.493, 8.645], [-1.76, 3.867, 8.645], [-4.069, 13.294, 8.645], [-4.399, 9.668, 8.645], [-4.729, 6.042, 8.645], [-6.819, 6.284, 7.297], [-3.19, 11.36, 7.297], [-3.519, 7.734, 7.297], [-9.788, 8.46, 7.297], [-6.159, 13.535, 7.297], [-6.489, 9.91, 7.297], [-0.88, 1.934, 7.297], [2.75, 7.009, 7.297], [-9.458, 12.085, 7.297], [-3.849, 4.109, 7.297], [-0.22, 9.185, 7.297], [-0.55, 5.559, 7.297]]}}, {"contact_thickness": "8 planes", "contact_strains": [-0.0194, -0.043], "area_A2": 137.8, "weight": 0.5, "values": {"electron_barrier_eV": 1.111, "hole_barrier_eV": 1.027, "work_function_of_slab_underside_eV": 4.258, "vacuum_level_change_on_adding_sheet_eV": -0.094, "rigid_work_of_separation_J_per_m2": 0.337, "spacing_between_outer_planes_A": 3.197}, "largest_force_eV_per_A": 0.015, "structure_from_learned_potential": {"cell_A": [[3.959, 8.701, 0.0], [-11.878, 8.701, 0.0], [0.0, 0.0, 35.201]], "symbols": ["Sn", "Sn", "S", "S", "Sn", "Sn", "S", "S", "Sn", "Sn", "S", "S", "Sn", "Sn", "S", "S", "Sn", "Sn", "S", "S", "Sn", "Sn", "S", "S", "Sn", "Sn", "S", "S", "Sn", "Sn", "S", "S", "As", "As", "As", "As", "As", "As", "As", "As", "As", "As", "As", "As", "As", "As", "As", "As", "As", "As", "As", "As", "As", "As", "As", "As", "As", "As", "As", "As", "As", "As", "As", "As", "As", "As", "As", "As", "As", "As", "As", "As", "As", "As", "As", "As", "As", "As", "As", "As", "As", "As", "As", "As", "As", "As", "As", "As", "As", "As", "As", "As", "As", "As", "As", "As", "As", "As", "As", "As", "As", "As", "As", "As", "As", "As", "As", "As", "As", "As", "As", "As", "As", "As", "As", "As", "As", "As", "As", "As", "As", "As", "As", "As", "As", "As", "As", "As"], "positions_A": [[-4.76, 15.948, 25.249], [-2.805, 18.122, 28.121], [-4.775, 16.347, 27.805], [-2.768, 18.512, 25.555], [-4.771, 20.242, 25.171], [-2.816, 22.462, 28.116], [-4.776, 20.682, 27.722], [-2.767, 22.848, 25.555], [-0.816, 11.518, 25.246], [1.156, 13.698, 28.201], [-0.827, 11.965, 27.788], [1.151, 14.095, 25.663], [-0.779, 15.9, 25.298], [1.17, 18.085, 28.194], [-0.821, 16.341, 27.836], [1.158, 18.488, 25.65], [-0.784, 20.301, 25.316], [1.17, 22.464, 28.144], [-0.816, 20.701, 27.866], [1.168, 22.87, 25.586], [3.121, 7.158, 25.189], [5.108, 9.4, 28.097], [3.144, 7.613, 27.731], [5.113, 9.796, 25.537], [3.098, 11.532, 25.239], [5.114, 13.722, 28.098], [3.137, 11.949, 27.789], [5.084, 14.115, 25.543], [3.099, 15.882, 25.247], [5.113, 18.047, 28.139], [3.131, 16.297, 27.798], [5.095, 18.434, 25.593], [0.663, 7.188, 21.935], [0.349, 3.566, 21.913], [0.008, -0.039, 21.926], [-2.318, 9.367, 21.924], [-2.642, 5.755, 21.944], [-2.978, 2.126, 21.95], [-5.297, 11.518, 21.887], [-5.637, 7.907, 21.91], [-5.959, 4.278, 21.928], [-8.27, 13.722, 21.926], [-8.606, 10.073, 21.899], [-8.922, 6.434, 21.887], [-7.064, 15.42, 20.568], [-7.396, 11.792, 20.568], [-7.716, 8.152, 20.549], [1.868, 8.904, 20.599], [1.539, 5.279, 20.559], [-10.68, 10.346, 20.538], [-1.097, 11.071, 20.58], [-1.427, 7.445, 20.586], [-1.764, 3.823, 20.601], [-4.072, 13.218, 20.545], [-4.404, 9.595, 20.554], [-4.732, 5.983, 20.584], [2.75, 7.009, 17.456], [-9.458, 12.085, 17.456], [-9.788, 8.46, 17.456], [-0.22, 9.185, 17.456], [-0.55, 5.559, 17.456], [-0.88, 1.934, 17.456], [-3.19, 11.36, 17.456], [-3.519, 7.734, 17.456], [-3.849, 4.109, 17.456], [-6.159, 13.535, 17.456], [-6.489, 9.91, 17.456], [-6.819, 6.284, 17.456], [-8.908, 6.526, 16.112], [-5.279, 11.602, 16.112], [-5.609, 7.976, 16.112], [-11.878, 8.701, 16.112], [-8.249, 13.777, 16.112], [-8.578, 10.152, 16.112], [-2.97, 2.175, 16.112], [0.66, 7.251, 16.112], [0.33, 3.626, 16.112], [-5.939, 4.351, 16.112], [-2.31, 9.426, 16.112], [-2.64, 5.801, 16.112], [-7.039, 15.469, 12.997], [-7.369, 11.843, 12.997], [-7.699, 8.218, 12.997], [1.87, 8.943, 12.997], [1.54, 5.317, 12.997], [-10.668, 10.393, 12.997], [-1.1, 11.118, 12.997], [-1.43, 7.493, 12.997], [-1.76, 3.867, 12.997], [-4.069, 13.294, 12.997], [-4.399, 9.668, 12.997], [-4.729, 6.042, 12.997], [-6.819, 6.284, 11.654], [-3.19, 11.36, 11.654], [-3.519, 7.734, 11.654], [-9.788, 8.46, 11.654], [-6.159, 13.535, 11.654], [-6.489, 9.91, 11.654], [-0.88, 1.934, 11.654], [2.75, 7.009, 11.654], [-9.458, 12.085, 11.654], [-3.849, 4.109, 11.654], [-0.22, 9.185, 11.654], [-0.55, 5.559, 11.654], [-8.908, 6.526, 8.349], [-5.279, 11.602, 8.349], [-5.609, 7.976, 8.349], [-11.878, 8.701, 8.349], [-8.249, 13.777, 8.349], [-8.578, 10.152, 8.349], [-2.97, 2.175, 8.349], [0.66, 7.251, 8.349], [0.33, 3.626, 8.349], [-5.939, 4.351, 8.349], [-2.31, 9.426, 8.349], [-2.64, 5.801, 8.349], [-4.729, 6.042, 7.0], [-1.1, 11.118, 7.0], [-1.43, 7.493, 7.0], [-7.699, 8.218, 7.0], [-4.069, 13.294, 7.0], [-4.399, 9.668, 7.0], [-10.668, 10.393, 7.0], [-7.039, 15.469, 7.0], [-7.369, 11.843, 7.0], [-1.76, 3.867, 7.0], [1.87, 8.943, 7.0], [1.54, 5.317, 7.0]]}, "structure_after_dft": {"cell_A": [[3.959, 8.701, 0.0], [-11.878, 8.701, 0.0], [0.0, 0.0, 35.201]], "symbols": ["Sn", "Sn", "S", "S", "Sn", "Sn", "S", "S", "Sn", "Sn", "S", "S", "Sn", "Sn", "S", "S", "Sn", "Sn", "S", "S", "Sn", "Sn", "S", "S", "Sn", "Sn", "S", "S", "Sn", "Sn", "S", "S", "As", "As", "As", "As", "As", "As", "As", "As", "As", "As", "As", "As", "As", "As", "As", "As", "As", "As", "As", "As", "As", "As", "As", "As", "As", "As", "As", "As", "As", "As", "As", "As", "As", "As", "As", "As", "As", "As", "As", "As", "As", "As", "As", "As", "As", "As", "As", "As", "As", "As", "As", "As", "As", "As", "As", "As", "As", "As", "As", "As", "As", "As", "As", "As", "As", "As", "As", "As", "As", "As", "As", "As", "As", "As", "As", "As", "As", "As", "As", "As", "As", "As", "As", "As", "As", "As", "As", "As", "As", "As", "As", "As", "As", "As", "As", "As"], "positions_A": [[-4.729, 15.974, 24.648], [-2.778, 18.143, 27.542], [-4.749, 16.366, 27.205], [-2.725, 18.534, 24.974], [-4.753, 20.246, 24.577], [-2.79, 22.476, 27.533], [-4.748, 20.692, 27.128], [-2.742, 22.871, 24.968], [-0.789, 11.53, 24.703], [1.182, 13.687, 27.694], [-0.811, 11.983, 27.244], [1.175, 14.1, 25.164], [-0.728, 15.918, 24.732], [1.197, 18.083, 27.677], [-0.797, 16.366, 27.269], [1.192, 18.512, 25.138], [-0.736, 20.326, 24.74], [1.195, 22.487, 27.589], [-0.789, 20.727, 27.288], [1.21, 22.908, 25.027], [3.125, 7.16, 24.614], [5.13, 9.398, 27.521], [3.167, 7.615, 27.161], [5.118, 9.814, 24.959], [3.086, 11.546, 24.684], [5.136, 13.71, 27.537], [3.158, 11.945, 27.24], [5.086, 14.116, 24.981], [3.099, 15.895, 24.7], [5.137, 18.031, 27.612], [3.15, 16.298, 27.253], [5.105, 18.43, 25.071], [0.651, 7.119, 21.506], [0.34, 3.504, 21.466], [-0.004, -0.102, 21.457], [-2.344, 9.291, 21.548], [-2.66, 5.682, 21.567], [-2.992, 2.052, 21.547], [-5.339, 11.459, 21.401], [-5.697, 7.846, 21.474], [-6.01, 4.205, 21.522], [-8.286, 13.658, 21.449], [-8.622, 10.001, 21.414], [-8.942, 6.362, 21.386], [-7.089, 15.361, 20.095], [-7.434, 11.727, 20.081], [-7.742, 8.08, 20.058], [1.837, 8.846, 20.171], [1.511, 5.226, 20.112], [-10.7, 10.296, 20.079], [-1.126, 10.993, 20.204], [-1.46, 7.375, 20.203], [-1.795, 3.764, 20.204], [-4.081, 13.134, 20.072], [-4.412, 9.507, 20.147], [-4.753, 5.906, 20.211], [2.75, 7.009, 17.354], [-9.458, 12.085, 17.354], [-9.788, 8.46, 17.354], [-0.22, 9.185, 17.354], [-0.55, 5.559, 17.354], [-0.88, 1.934, 17.354], [-3.19, 11.36, 17.354], [-3.519, 7.734, 17.354], [-3.849, 4.109, 17.354], [-6.159, 13.535, 17.354], [-6.489, 9.91, 17.354], [-6.819, 6.284, 17.354], [-8.908, 6.526, 16.028], [-5.279, 11.602, 16.028], [-5.609, 7.976, 16.028], [-11.878, 8.701, 16.028], [-8.249, 13.777, 16.028], [-8.578, 10.152, 16.028], [-2.97, 2.175, 16.028], [0.66, 7.251, 16.028], [0.33, 3.626, 16.028], [-5.939, 4.351, 16.028], [-2.31, 9.426, 16.028], [-2.64, 5.801, 16.028], [-7.039, 15.469, 13.344], [-7.369, 11.843, 13.344], [-7.699, 8.218, 13.344], [1.87, 8.943, 13.344], [1.54, 5.317, 13.344], [-10.668, 10.393, 13.344], [-1.1, 11.118, 13.344], [-1.43, 7.493, 13.344], [-1.76, 3.867, 13.344], [-4.069, 13.294, 13.344], [-4.399, 9.668, 13.344], [-4.729, 6.042, 13.344], [-6.819, 6.284, 12.021], [-3.19, 11.36, 12.021], [-3.519, 7.734, 12.021], [-9.788, 8.46, 12.021], [-6.159, 13.535, 12.021], [-6.489, 9.91, 12.021], [-0.88, 1.934, 12.021], [2.75, 7.009, 12.021], [-9.458, 12.085, 12.021], [-3.849, 4.109, 12.021], [-0.22, 9.185, 12.021], [-0.55, 5.559, 12.021], [-8.908, 6.526, 9.275], [-5.279, 11.602, 9.275], [-5.609, 7.976, 9.275], [-11.878, 8.701, 9.275], [-8.249, 13.777, 9.275], [-8.578, 10.152, 9.275], [-2.97, 2.175, 9.275], [0.66, 7.251, 9.275], [0.33, 3.626, 9.275], [-5.939, 4.351, 9.275], [-2.31, 9.426, 9.275], [-2.64, 5.801, 9.275], [-4.729, 6.042, 7.936], [-1.1, 11.118, 7.936], [-1.43, 7.493, 7.936], [-7.699, 8.218, 7.936], [-4.069, 13.294, 7.936], [-4.399, 9.668, 7.936], [-10.668, 10.393, 7.936], [-7.039, 15.469, 7.936], [-7.369, 11.843, 7.936], [-1.76, 3.867, 7.936], [1.87, 8.943, 7.936], [1.54, 5.317, 7.936]]}}], "run_times": ["starting structure from the learned potential PET-MAD, 2 runs (104 to 128 atoms): 36 to 57 s each on 16 vCPUs (AMD EPYC, Intel Xeon).", "r²SCAN+rVV10 relaxation in our DFT code, 2 runs (104 to 128 atoms): 474 to 1,521 s each on 60 vCPUs (AMD EPYC).", "r²SCAN+rVV10 single point in our DFT code, 2 runs (104 to 128 atoms): 175 to 315 s each on 60 vCPUs (AMD EPYC).", "r²SCAN+rVV10 single points on the whole and its two parts in our DFT code, 2 runs (104 to 128 atoms): 153 to 211 s each on 60 vCPUs (AMD EPYC)."]}